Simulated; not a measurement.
{"formula": "LaY5Te6", "space_group": "C2/m", "property": "Bader charges", "method": {"name": "r²SCAN+rVV10, with Bader's analysis of the density", "program": "our DFT code", "known_error": "In our tests on over 100 crystals, our DFT code's and VASP's mean charges of an element differed by 0.01 e in the median, and by about 0.3 e at most, in perchlorates, where our DFT code's match a calculation with all the electrons."}, "notes": ["Sites are numbered by element in the order of the structure's list, and are given only where an element's atoms differ by 0.05 e or more.", "A Bader charge is not an oxidation state: in a salt it's usually smaller, and in an alloy it also counts how the atoms share the space.", "Our own script averages the atoms' charges, and gives any maximum of the density on a bond between two like atoms of a non-metal or metalloid to those atoms.", "Electrons between the atoms, as in an electride, count as an atom's unless the density has a maximum there.", "The values leave out spin–orbit coupling."], "structure": {"cell": {"a": 7.574, "b": 13.15, "c": 7.586, "beta": 109.47}, "sites": [["La", "2a", 0, 0, 0], ["Y", "2d", 0, 0.5, 0.5], ["Y", "4g", 0, 0.3334, 0], ["Y", "4h", 0, 0.1575, 0.5], ["Te", "4i", 0.2617, 0, 0.7499], ["Te", "8j", 0.2416, 0.3272, 0.7417]], "relaxed_in": "r²SCAN+rVV10", "starting_structure": "a calculated one from the Alexandria database"}, "values": {"mean_charges_e": {"La": 1.41, "Y": 1.64, "Te": -1.6}, "charges_of_unlike_sites_e": {"Te1": -1.65, "Te2": -1.57}, "mean_basin_volumes_Å3": {"La": 24.2, "Y": 17.4, "Te": 40.8}}, "ground_state": {"method": "r²SCAN+rVV10", "program": "our DFT code", "energy_above_hull_meV_per_atom": 32, "magnetic_order": "none"}, "run_times": {"this_property": ["Our DFT code, r²SCAN+rVV10 single point with Bader charges (12 atoms, 294 k-points): 20 s on 16 vCPUs (AMD EPYC)."]}}